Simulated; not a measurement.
{"formula": "C15H12N6OPbS2", "space_group": "P-1", "property": "effective masses", "method": {"name": "r²SCAN+rVV10 without spin–orbit coupling or phonons, as the bare bands' conductivity masses, averaged over each edge's carriers at 300 K", "program": "The DFT code and BoltzTraP2 26.3.1"}, "notes": ["A carrier's mass is the harmonic mean over directions.", "The distance to the next band is the least at one k-point, among the states within 0.1 eV of the edge.", "A density-of-states mass gives the effective density of states at 300 K, and can lie under the conductivity mass where a band isn't parabolic.", "Spin–orbit coupling on its heavy atoms can change the masses markedly.", "Values are capped at 50 mₑ. A heavier mass is only rough, and the interpolation's noise can make it far too light.", "Coordinates of k are in the reciprocal axes of the conventional cell.", "The remaining notes are on the crystal's structure and ground state.", "The gap in r²SCAN+rVV10 is typically 20 to 30% too narrow, by our tests."], "caution": "Some of these results are doubtful; see the notes after them.", "values": {"electron_mass_mₑ": 4.0, "electron_masses_by_direction_mₑ": {"at 7° from [1−1−1]": 2.3, "at 2° from [1−11]": 3.5, "at 5° from [110]": 29}, "electron_density_of_states_mass_mₑ": 4.5, "effective_density_of_conduction_states_at_300_K_per_cm3": 2.4e+20, "conduction_bottom_at": "zone-boundary point k = (0.5, 0, 0)", "distance_to_the_next_conduction_band_eV": 0.12, "hole_mass_mₑ": 12, "hole_masses_by_direction_mₑ": {"at 6° from [01−1]": 5.0, "at 6° from the normal to the bc plane": 30, "at 13° from [011]": "over 50"}, "hole_density_of_states_mass_mₑ": 9.9, "effective_density_of_valence_states_at_300_K_per_cm3": 7.8e+20, "valence_top_at": "zone-boundary point k = (0, 0.5, 0.5)", "distance_to_the_next_valence_band_eV": 0.02}, "structure": {"cell": {"a": 8.81, "b": 8.954, "c": 10.921, "alpha": 84.27, "beta": 89.14, "gamma": 84.11}, "sites": [["Pb", "2i", 0.1286, 0.288, 0.2104], ["C", "2i", 0.0249, 0.8872, 0.1745], ["C", "2i", 0.0423, 0.167, 0.9247], ["C", "2i", 0.0731, 0.0671, 0.7229], ["C", "2i", 0.1072, 0.7607, 0.5469], ["C", "2i", 0.1579, 0.5896, 0.386], ["C", "2i", 0.1784, 0.4763, 0.8887], ["C", "2i", 0.1818, 0.898, 0.1696], ["C", "2i", 0.1864, 0.8, 0.9739], ["C", "2i", 0.1956, 0.1629, 0.6785], ["C", "2i", 0.2143, 0.6924, 0.4574], ["C", "2i", 0.2638, 0.8527, 0.068], ["C", "2i", 0.3686, 0.7149, 0.4469], ["C", "2i", 0.3916, 0.5374, 0.2957], ["C", "2i", 0.4084, 0.0972, 0.3439], ["C", "2i", 0.4575, 0.6366, 0.3636], ["O", "2i", -0.0051, 0.6949, 0.5831], ["N", "2i", 0.0356, 0.7918, 0.9769], ["N", "2i", 0.0472, 0.9424, 0.6809], ["N", "2i", 0.0768, 0.5165, 0.8199], ["N", "2i", 0.1376, 0.8921, 0.5878], ["N", "2i", 0.2443, 0.5131, 0.3075], ["N", "2i", 0.3316, 0.0627, 0.4291], ["H", "2i", 0.0395, 0.5674, 0.3936], ["H", "2i", 0.1645, 0.1745, 0.926], ["H", "2i", 0.1872, 0.1929, 0.5793], ["H", "2i", 0.1871, 0.2659, 0.7244], ["H", "2i", 0.2175, 0.956, 0.5427], ["H", "2i", 0.2382, 0.9371, 0.2461], ["H", "2i", 0.246, 0.7634, 0.8929], ["H", "2i", 0.308, 0.1002, 0.6955], ["H", "2i", 0.3862, 0.8573, 0.0619], ["H", "2i", 0.4189, 0.7899, 0.5029], ["H", "2i", 0.4221, 0.3502, 0.6474], ["H", "2i", 0.4586, 0.4734, 0.2309], ["S", "2i", 0.3193, 0.4156, 0.9797], ["S", "2i", 0.5062, 0.1472, 0.2215]], "relaxed_in": "r²SCAN+rVV10", "starting_structure": "a measured one from the Crystallography Open Database"}, "ground_state": {"method": "r²SCAN+rVV10", "program": "dft", "energy_above_hull_meV_per_atom": 252, "magnetic_order": "none"}, "notes_on_the_results": {"notes": ["Holes, whose edge lies at the zone-boundary point k = (0, 0.5, 0.5): 5.00 mₑ at 6° from [01−1], 29.6 at 6° from the normal to the bc plane and 97 at 13° from [011], with a harmonic mean of 12.3. Their density-of-states mass, with all bands and valleys, is 9.90 mₑ. At the edge's own wavevector, the next band lies 0.11 eV lower. Among the states within 0.1 eV of the edge, that vertical distance falls to about 0.02 eV."], "on_the_method": {"known_error": "We have no test on bands as narrow as its electrons' and holes', whose masses depend strongly on the functional, and whose real carriers often hop as small polarons."}}, "run_times": {"this_property": ["r²SCAN+rVV10 single point with band energies, 6 runs (74 atoms, 12 k-points): from 12 s (bands at 1 k-point) to 1.8 min (bands at 271 k-points) on 16 vCPUs, summing to 5.9 min.", "BoltzTraP2, band interpolation and Boltzmann transport (74 atoms, 10 bands, 531 irreducible k-points): 5 s on 4 vCPUs (AMD EPYC).", "Together these used 95 vCPU-minutes."]}}